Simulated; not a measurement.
{"formula": "YNiGe3", "space_group": "Cmmm", "property": "sound speeds, the Debye temperature, and rough estimates of the thermal conductivity", "method": {"name": "Christoffel's equation for sound, starting from the crystal as relaxed in vdW-DF-cx", "program": "VASP 6.6.1", "in_general": "The elastic constants, from strained cells in the ground state's own method, give the speeds and the Debye temperature. Cahill's model gives the conductivity of a glass, and Slack's formula a rough one for the crystal, with no scattering calculated and the anharmonicity guessed from Poisson's ratio. In our test on 51 measured crystals, with r²SCAN's elastic constants, Slack's was typically off by a factor of 2.6, either way. The ground state's own program gives the stresses. Our own scripts fit the elastic constants to them, and apply the published formulas."}, "structure": {"cell": {"a": 4.056, "b": 21.484, "c": 4.041}, "sites": [["Y", "4i", 0, 0.1691, 0], ["Ni", "4j", 0, 0.3893, 0.5], ["Ge", "4i", 0, 0.4427, 0], ["Ge", "4j", 0, 0.0574, 0.5], ["Ge", "4j", 0, 0.2834, 0.5]], "relaxed_in": "vdW-DF-cx", "starting_structure": "a calculated one from the Materials Project"}, "values": {"longitudinal_sound_speed_of_a_polycrystal_in_km/s": null, "shear_sound_speed_of_a_polycrystal_in_km/s": null, "Debye_mean_of_the_sound_speeds_in_km/s": null, "highest_sound_speed_in_any_direction_in_km/s": null, "lowest_sound_speed_in_any_direction_in_km/s": null, "acoustic_impedance_of_a_polycrystal_in_MRayl": null, "Debye_temperature_from_the_elastic_constants_in_K": null, "least_lattice_thermal_conductivity_at_300_K_by_Cahill's_model_in_W/(m_K)": null, "lattice_thermal_conductivity_at_300_K_by_Slack's_formula_in_W/(m_K)": null}, "notes_on_the_results": {"notes": ["Sound, from the elastic constants by VASP's vdW-DF-cx: not settled, since a strained cell's calculation failed."]}, "run_times": {"this_calculation": ["The learned potential PET-OMat, finite-difference Hessian to precondition DFT's relaxation, 4 runs (10 atoms): 11 s each on 4 vCPUs (AMD EPYC), summing to 44 s.", "VASP, vdW-DF-cx relaxation in a fixed cell for the elastic constants, 2 runs (10 atoms, 14×14×14 k-mesh): 2.8 h (4 steps) and 3.7 h (5 steps) on 16 vCPUs (AMD EPYC).", "VASP, vdW-DF-cx relaxation in a fixed cell for the elastic constants, unfinished (10 atoms, 14×14×14 k-mesh): 6.0 h on 16 vCPUs (AMD EPYC).", "Together these used 201 vCPU-hours."]}}